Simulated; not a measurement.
{"formula": "Cs2CaVCl6", "space_group": "Fm-3m", "property": "effective masses", "method": {"name": "r²SCAN+U+rVV10 without spin–orbit coupling or phonons, as the bare bands' conductivity masses, averaged over each edge's carriers at 300 K", "program": "The DFT code and BoltzTraP2 26.3.1"}, "notes": ["The distance to the next band is the least at one k-point, among the states within 0.1 eV of the edge.", "The masses are averaged over magnetic domains.", "The moments are held in their order, which a real crystal may have lost at 300 K. Another order, even of nearly the same energy, can halve or double a heavy mass.", "These masses can depend strongly on the U, and with the same U two codes differed by a quarter in one of our tests. Real carriers in such a crystal may hop as small polarons, which are left out.", "The remaining notes are on the crystal's structure and ground state.", "In our tests on five chlorides and bromides, the gap in r²SCAN with a U was up to 1.5 eV too narrow.", "r²SCAN+U+rVV10 can choose the wrong magnetic order, or give one to a crystal that really has none."], "caution": "Some of these results are doubtful; see the notes after them.", "structure": {"cell": {"a": 10.377}, "sites": [["Cs", "8c", 0.25, 0.25, 0.25], ["Ca", "4a", 0, 0, 0], ["V", "4b", 0.5, 0.5, 0.5], ["Cl", "24e", 0.2592, 0, 0]], "relaxed_in": "r²SCAN+U+rVV10 (U = 1 eV on V)", "starting_structure": "a calculated one from the Alexandria database"}, "values": {"electron_mass_mₑ": 2.2, "electron_density_of_states_mass_mₑ": 3.8, "effective_density_of_conduction_states_at_300_K_per_cm3": 1.8e+20, "distance_to_the_next_conduction_band_of_its_spin_eV": 0.0, "hole_mass_mₑ": 6.6, "hole_density_of_states_mass_mₑ": 6.4, "effective_density_of_valence_states_at_300_K_per_cm3": 4e+20, "distance_to_the_next_valence_band_of_its_spin_eV": 0.0}, "ground_state": {"method": "r²SCAN+U+rVV10", "program": "dft", "energy_above_hull_meV_per_atom": 14, "magnetic_order": "antiferromagnetic"}, "notes_on_the_results": {"notes": ["The magnetic cell is twice as large as the crystal's primitive cell. That folds the bands, so the next band can be the same one, brought from another wavevector.", "The remaining notes are on the crystal's structure and ground state.", "The spins lie 7.3 Å or more apart and hardly couple, so they would be paramagnetic at all but the lowest temperatures."], "on_the_method": {"known_error": "We have no test on magnets or on bands as narrow as its holes', whose masses depend strongly on the functional and the U, and whose real carriers often hop as small polarons."}}, "run_times": {"this_property": ["r²SCAN+U+rVV10 single point with band energies, 6 runs (20 atoms, 108 k-points, spin-polarised): from 31 s (bands at 18 k-points) to 2.2 min (bands at 320 k-points) on 16 vCPUs (Intel Xeon), summing to 8.1 min.", "BoltzTraP2, band interpolation and Boltzmann transport (20 atoms, 10 bands, 337 irreducible k-points): 4 s on 4 vCPUs (AMD EPYC).", "Together these used 2.2 vCPU-hours."]}}